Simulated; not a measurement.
{"formula": "CuGa2AsS2", "space_group": "I-4m2", "property": "dielectric response", "method": {"name": "r²SCAN perturbation theory, at 0 K", "program": "dft"}, "notes": ["In our tests on crystals that have gaps under 1.5 eV and no Pb or Bi, the electronic permittivity was up to 40% off.", "Our six compounds of Cu had electronic permittivities 15 to 38% too high.", "The indices and the reflectance, at normal incidence, hold well below the gap and above the vibrations, and the polarisability is by Clausius and Mossotti's relation. A single permittivity is a mean over directions, and the single index and the reflectance follow from the mean electronic permittivity. The principal indices are listed lowest first, and the birefringence is their spread.", "Tensors have x along a and y in the plane of a and b, and a Born tensor is that of the atom at its site's listed position, with a row for each direction of the field.", "The listed frequencies are harmonic, at Γ and transverse, with each degenerate set given once. Stability away from Γ wasn't calculated.", "The static permittivity is for a cell that keeps its shape, so it leaves out any part from a piezoelectric strain.", "The remaining notes are on the crystal's structure and ground state.", "r²SCAN puts Cu's and Ag's filled d levels too high, so such a compound's gap is typically 0.6 to 1.1 eV too narrow, and can close."], "caution": "Some of these results are doubtful; see the notes after them.", "values": {"static_permittivity": 12.1, "electronic_permittivity": 9.41, "ionic_permittivity": 2.71, "refractive_index": 3.07, "principal_refractive_indices": [3.065, 3.065, 3.073], "birefringence": 0.008, "reflectance_below_the_gap": 0.258, "electronic_polarisability_Å3_per_formula_unit": 21.1, "static_permittivity_tensor": [[12.6, 0, 0], [0, 12.6, 0], [0, 0, 11.1]], "electronic_permittivity_tensor": [[9.39, 0, 0], [0, 9.39, 0], [0, 0, 9.45]], "born_charges_e": [{"site": "Cu", "mean": 0.86, "tensor": [[0.89, 0, 0], [0, 0.89, 0], [0, 0, 0.79]]}, {"site": "Ga", "mean": 2.41, "tensor": [[2.63, 0, 0], [0, 2.46, 0], [0, 0, 2.15]]}, {"site": "As", "mean": -1.83, "tensor": [[-1.8, 0, 0], [0, -1.8, 0], [0, 0, -1.89]]}, {"site": "S", "mean": -1.93, "tensor": [[-1.25, 0, 0], [0, -2.93, 0], [0, 0, -1.6]]}], "infrared_active_frequencies_cm-1": [74, 85, 133, 243, 260, 274, 303, 305], "permittivity_that_each_adds": [0.08, 0.03, 0.04, 0.65, 0.0, 0.87, 0.54, 0.51], "other_optical_frequencies_cm-1": [192, 349], "highest_polar_longitudinal_frequency_cm-1": 329}, "structure": {"cell": {"a": 3.841, "c": 16.24}, "sites": [["Cu", "2a", 0, 0, 0], ["Ga", "4e", 0, 0, 0.3393], ["As", "2c", 0, 0.5, 0.25], ["S", "4f", 0, 0.5, 0.5782]], "relaxed_in": "r²SCAN", "starting_structure": "a calculated one, made by putting other elements into a structure from the Materials Project or the Crystallography Open Database and relaxing it with the learned potential PET-OMat"}, "ground_state": {"method": "r²SCAN", "program": "dft", "energy_above_hull_meV_per_atom": 39, "magnetic_order": "none"}, "notes_on_the_results": {"notes": ["The k-mesh may be coarse for the vibrations. It wasn't refined further, since a small error in their forces would change the static permittivity by under 4%.", "The least direct gap is only 0.40 eV in r²SCAN, whose gaps are usually too narrow, so the electronic permittivity and the figures that follow from it may be too large. In our tests r²SCAN's ε∞ was 7% above measurement in GaAs, but 29% in Cu₂O, whose band edge has d states.", "Of the 2.71 that the ions add to the mean permittivity, 0.87 comes from the vibration at 274 cm⁻¹ (kinetic energy 50% As and 47% Ga), 0.65 from that at 243 cm⁻¹ (77% S and 19% Cu) and 0.54 from that at 303 cm⁻¹ (77% S and 20% Ga). The polar vibrations' mean frequency, weighted by what each adds and taken over inverse squares, is 254 cm⁻¹. That leaves out those under 85 cm⁻¹, which together add only 0.08.", "The lowest optical vibration's kinetic energy is 54% Cu, 19% Ga and 17% As, and the highest one's 72% S and 28% Ga."], "on_the_method": {"known_error": "In our tests against measurements, in r²SCAN, electronic permittivities over 5, in transition metals' compounds, were typically 16% too high (12 crystals), and static ones under 20 in those compounds were 13% off (10, mostly measured at room temperature)."}}, "run_times": {"this_property": ["r²SCAN DFPT Γ-point phonons, permittivity and Born charges with their ground state (6 atoms, 400 k-points, further k-points of its own for the field's response): 40 s on 16 vCPUs (AMD EPYC)."]}}